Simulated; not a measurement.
{"material": "Fm-3m HfC(100) on I4₁/amd YSi₂(103)", "family": "joints between two conductors", "design": {"substrate": "YSi2", "film": "HfC", "fit": 1}, "method": "One abrupt interface between two stoichiometric slabs in vacuum, at 0 K, with the film strained to the substrate. Indices are on the axes of each space group's standard setting. Each crystal was relaxed beforehand in r²SCAN+rVV10 in VASP. The learned potential PET-MAD ranked its faces and endings, and with D3 chose the arrangement, and but for magnetic metals and some other magnets set the film's thinning and inner displacements and each slab's far face, which DFT holds as they are. r²SCAN+rVV10 in our DFT code (PAW, 480 eV, dipole correction) relaxed up to 6 Å on each side of the interface, and the same atoms of each slab alone, for up to three pairs of endings. The values are those of the pair with the highest work of separation less the cost of its two cuts, which is the potential's less what the bare slabs gain in DFT.", "check_against_measurements": {"summary": "The works were compared with published values for 30 pairs. The 6 pairs of solid elements, whose values rest on estimated surface energies, were 0.27 J/m² off (root mean square), but the 24 of a metal on a carbide, nitride or boride, mostly measured as liquid drops and then raised by 28% (the median by which the solid metals' calculated surface energies exceed their liquids' measured surface tensions), were 1.3 J/m² too high on average, and their differences hardly beat predicting none (1.15 against 1.26 J/m²). The work functions of 41 faces, nearly all of elements, were 0.31 eV off, and 0.11 eV too low on average. Works between other compounds, and the distance, are unchecked. About a fifth of the library was added after this comparison: most of its magnets, ordered alloys and semimetals, every crystal of over 24 atoms, and those with Pr, Nd or a noble gas.", "properties": {"work of separation": {"bar": "missed, with an error in a change of 1.18 J/m², against a bar of 0.45 and 1.44 for predicting no change", "least_change_taken_as_resolved": "1.45 J/m²"}, "contact potential": {"bar": "missed, with an error in a change of 0.41 eV, against a bar of 0.30 and 0.82 for predicting no change", "least_change_taken_as_resolved": "0.45 eV"}}}, "warnings": ["Nothing tests how far the two crystals would react in time, or whether this interface could be grown. Other faces, endings or oxygen contents can give very different values."], "caution": "Some of these results are doubtful; see the notes after them.", "substrate": {"formula": "YSi2", "space_group": "I4_1/amd", "lattice_lengths_A": [3.953, 3.953, 14.593], "face": "(103)", "cells_in_the_ending": 1, "outer_planes_before_relaxing": "Si, YSi at 0.8 Å, YSi at 1.6 Å, Si at 2.3 Å", "on_the_relaxed_bare_face": "each element's outermost atom lies at a depth of 0.0 Å for Si and 0.9 Å for Y", "bare_work_function_eV": 4.33}, "film": {"formula": "HfC", "space_group": "Fm-3m", "lattice_lengths_A": [4.632, 4.632, 4.632], "face": "(100)", "cells_in_the_ending": 1, "outer_planes_before_relaxing": "HfC, HfC at 2.3 Å", "on_the_relaxed_bare_face": "each element's outermost atom lies at a depth of 0.0 Å for C and 0.1 Å for Hf", "note": "The lattice lengths are the unstrained crystal's, and the bare levels the strained film's.", "bare_work_function_eV": 4.28}, "fit": "10 cells of HfC(100) on 3 of YSi₂(103), with [010] along [3-1-1], in 111.5 Å² and 172 atoms; the film is strained by +3.7% and +0.2% in the plane and −0.5% along its normal", "values": {"work_of_separation_J_per_m2": 1.96, "shortest_distance_across_A": 1.85, "contact_potential_eV": -0.05}, "standard_errors": {}, "definitions": {"work_of_separation_J_per_m2": "The energy to part the interface into two relaxed slabs, with the film still strained.", "shortest_distance_across_A": "The shortest distance between an atom of the substrate and one of the film.", "contact_potential_eV": "The film's work function less the substrate's, on the bare faces that join."}, "search": ["the learned potential PET-MAD, with D3's dispersion, relaxed 32 placings, and has a work of separation of 2.09 J/m² for this one", "YSi₂ ends, before relaxing and in one cell of its face, in Si, YSi at 0.8 Å, YSi at 1.6 Å, Si at 2.3 Å", "HfC ends, before relaxing and in one cell of its face, in HfC, HfC at 2.3 Å"], "other_endings": [], "bonding": "shortest distance across 1.85 Å (C–Si, the film's atom first); contacts within 1.17 times their covalent radii and 0.7 Å of both atoms' shortest: C–Si 4.5 per nm² at 1.85–1.93 Å, C–Y 3.6 per nm² at 2.60–3.04 Å, Hf–Si 1.8 per nm² at 2.86–3.02 Å, Hf–Y 2.7 per nm² at 3.23–3.64 Å", "structure": {"cell_A": [[1.976, 9.402, 0.0], [-11.858, 0.0, 0.0], [0.0, 0.0, 35.84]], "symbols": "Si Si Y Y Si Si Si Si Y Y Si Si Si Si Y Y Si Si Si Si Y Y Si Si Si Si Y Y Si Si Si Si Y Y Si Si Si Si Y Y Si Si Si Si Y Y Si Si Si Si Y Y Si Si Si Si Y Y Si Si Si Si Y Y Si Si Si Si Y Y Si Si Hf C Hf C Hf C Hf C Hf C Hf C Hf C Hf C Hf C Hf C Hf C Hf C Hf C Hf C Hf C Hf C Hf C Hf C Hf C Hf C Hf C Hf C Hf C Hf C Hf C Hf C Hf C Hf C Hf C Hf C Hf C Hf C Hf C Hf C Hf C Hf C Hf C Hf C Hf C Hf C Hf C Hf C Hf C Hf C Hf C Hf C Hf C Hf C Hf C Hf C", "substrate_atoms": 72, "positions_from_the_learned_potential_A": [[-7.91, 4.58, 6.71], [-7.91, 8.68, 7.28], [-5.93, 2.51, 7.56], [-5.94, 6.44, 8.17], [-7.9, 0.24, 8.11], [-7.91, 4.23, 8.97], [-7.91, 1.96, 9.74], [-7.91, 5.99, 10.51], [-7.91, 9.13, 10.49], [-5.93, 3.79, 11.28], [-5.93, 6.95, 11.25], [-7.91, 1.56, 12.01], [-5.93, 8.75, 12.75], [-7.88, 3.42, 13.43], [-7.88, 6.54, 13.51], [-5.92, 1.13, 14.26], [-5.88, 4.33, 14.32], [-5.91, 8.33, 15.05], [-5.96, 6.12, 15.85], [-7.95, 0.79, 16.47], [-7.93, 3.83, 16.28], [-8.04, 8.18, 17.17], [-6.97, 1.98, 18.19], [-6.25, 6.24, 18.24], [-3.96, 4.58, 6.71], [-3.95, 8.68, 7.28], [-1.98, 2.51, 7.56], [-1.98, 6.44, 8.17], [-3.95, 0.24, 8.11], [-3.96, 4.23, 8.97], [-3.96, 1.96, 9.74], [-3.96, 5.99, 10.51], [-3.96, 9.13, 10.49], [-1.98, 3.79, 11.28], [-1.98, 6.95, 11.25], [-3.95, 1.56, 12.01], [-1.98, 8.75, 12.75], [-3.95, 3.33, 13.54], [-3.92, 6.55, 13.55], [-1.98, 1.14, 14.25], [-2.03, 4.24, 14.48], [-1.89, 8.41, 15.12], [-1.97, 6.14, 15.83], [-4.99, 1.24, 17.0], [-4.44, 4.01, 17.36], [-3.85, 7.92, 17.36], [-2.96, 0.67, 18.1], [-1.98, 5.55, 18.23], [-0.01, 4.58, 6.71], [-0.0, 8.68, 7.28], [-9.89, 2.51, 7.56], [-9.89, 6.44, 8.17], [0.0, 0.24, 8.11], [-0.0, 4.23, 8.97], [-0.01, 1.96, 9.74], [-0.0, 5.99, 10.51], [-0.0, 9.13, 10.49], [-9.88, 3.79, 11.28], [-9.88, 6.95, 11.25], [0.0, 1.56, 12.01], [-9.88, 8.75, 12.75], [-0.06, 3.38, 13.53], [-0.01, 6.51, 13.52], [-9.89, 1.19, 14.22], [-9.91, 4.35, 14.21], [-9.93, 8.38, 15.04], [-9.77, 6.08, 15.77], [-0.37, 0.74, 16.73], [-0.01, 3.83, 16.66], [0.26, 7.45, 17.38], [-10.03, 1.7, 17.14], [-9.52, 5.17, 18.14], [-5.18, 1.28, 29.05], [-7.45, 1.75, 29.13], [-7.45, 1.75, 26.81], [-5.18, 1.28, 26.86], [-5.18, 1.28, 24.54], [-7.45, 1.75, 24.54], [-7.45, 1.76, 22.24], [-5.18, 1.28, 22.23], [-5.13, 1.25, 20.0], [-7.44, 1.73, 19.95], [-6.96, 4.1, 29.05], [-9.23, 4.57, 29.13], [-9.23, 4.57, 26.81], [-6.96, 4.1, 26.86], [-6.96, 4.1, 24.54], [-9.23, 4.57, 24.54], [-9.25, 4.56, 22.25], [-6.96, 4.08, 22.22], [-6.95, 4.14, 20.01], [-9.24, 4.61, 19.96], [-4.19, 5.98, 29.05], [-6.47, 6.45, 29.13], [-6.46, 6.45, 26.81], [-4.19, 5.98, 26.86], [-4.19, 5.98, 24.54], [-6.46, 6.45, 24.54], [-6.47, 6.44, 22.29], [-4.2, 5.97, 22.27], [-4.18, 5.97, 20.09], [-6.49, 6.42, 20.09], [-5.97, 8.8, 29.05], [-8.24, 9.27, 29.13], [-8.24, 9.27, 26.81], [-5.97, 8.8, 26.86], [-5.97, 8.8, 24.54], [-8.24, 9.27, 24.54], [-8.24, 9.29, 22.25], [-5.97, 8.8, 22.22], [-5.98, 8.76, 20.03], [-8.23, 9.19, 19.87], [-9.73, 2.22, 29.05], [-0.14, 2.69, 29.13], [-0.14, 2.69, 26.81], [-9.73, 2.22, 26.86], [-9.73, 2.22, 24.54], [-0.14, 2.69, 24.54], [-0.13, 2.68, 22.26], [-9.72, 2.21, 22.18], [-9.79, 2.23, 19.91], [-0.14, 2.72, 19.9], [0.35, 5.04, 29.05], [-1.92, 5.51, 29.13], [-1.92, 5.51, 26.81], [0.35, 5.04, 26.86], [0.35, 5.04, 24.54], [-1.92, 5.51, 24.54], [-1.92, 5.5, 22.3], [0.36, 5.04, 22.25], [0.31, 5.05, 20.03], [-1.92, 5.51, 20.11], [-8.74, 6.92, 29.05], [0.85, 7.39, 29.13], [0.85, 7.39, 26.81], [-8.74, 6.92, 26.86], [-8.74, 6.92, 24.54], [0.85, 7.39, 24.54], [0.83, 7.41, 22.26], [-8.76, 6.92, 22.26], [-8.77, 6.97, 20.09], [0.79, 7.43, 19.93], [-0.64, 0.34, 29.05], [-2.91, 0.81, 29.13], [-2.91, 0.81, 26.81], [-0.64, 0.34, 26.86], [-0.64, 0.34, 24.54], [-2.91, 0.81, 24.54], [-2.89, 0.82, 22.26], [-0.63, 0.34, 22.19], [-0.59, 0.33, 19.95], [-2.89, 0.83, 19.97], [-2.41, 3.16, 29.05], [-4.69, 3.63, 29.13], [-4.69, 3.63, 26.81], [-2.41, 3.16, 26.86], [-2.41, 3.16, 24.54], [-4.69, 3.63, 24.54], [-4.68, 3.62, 22.25], [-2.41, 3.15, 22.22], [-2.37, 3.17, 20.02], [-4.64, 3.65, 19.88], [-1.43, 7.86, 29.05], [-3.7, 8.33, 29.13], [-3.7, 8.33, 26.81], [-1.43, 7.86, 26.86], [-1.43, 7.86, 24.54], [-3.7, 8.33, 24.54], [-3.7, 8.34, 22.27], [-1.44, 7.87, 22.25], [-1.46, 7.84, 20.07], [-3.72, 8.3, 19.9]], "relaxed_positions_A": [[-7.91, 4.58, 6.71], [-7.91, 8.68, 7.28], [-5.93, 2.51, 7.56], [-5.94, 6.44, 8.17], [-7.9, 0.24, 8.11], [-7.91, 4.23, 8.97], [-7.91, 1.96, 9.74], [-7.91, 5.99, 10.51], [-7.91, 9.13, 10.49], [-5.93, 3.79, 11.28], [-5.93, 6.95, 11.25], [-7.91, 1.56, 12.01], [-5.93, 8.75, 12.75], [-7.88, 3.41, 13.45], [-7.89, 6.55, 13.48], [-5.89, 1.14, 14.27], [-5.89, 4.36, 14.35], [-5.9, 8.35, 15.05], [-5.98, 6.15, 15.9], [-7.92, 0.77, 16.53], [-7.94, 3.81, 16.31], [-8.02, 8.14, 17.12], [-6.97, 2.04, 18.25], [-6.23, 6.27, 18.29], [-3.96, 4.58, 6.71], [-3.95, 8.68, 7.28], [-1.98, 2.51, 7.56], [-1.98, 6.44, 8.17], [-3.95, 0.24, 8.11], [-3.96, 4.23, 8.97], [-3.96, 1.96, 9.74], [-3.96, 5.99, 10.51], [-3.96, 9.13, 10.49], [-1.98, 3.79, 11.28], [-1.98, 6.95, 11.25], [-3.95, 1.56, 12.01], [-1.98, 8.75, 12.75], [-3.95, 3.33, 13.57], [-3.94, 6.55, 13.52], [-1.95, 1.15, 14.22], [-2.01, 4.25, 14.5], [-1.86, 8.43, 15.11], [-2.0, 6.17, 15.86], [-4.99, 1.27, 17.05], [-4.44, 4.06, 17.33], [-3.84, 7.93, 17.38], [-3.01, 0.58, 18.16], [-1.96, 5.54, 18.29], [-0.01, 4.58, 6.71], [-0.0, 8.68, 7.28], [-9.89, 2.51, 7.56], [-9.89, 6.44, 8.17], [0.0, 0.24, 8.11], [-0.0, 4.23, 8.97], [-0.01, 1.96, 9.74], [-0.0, 5.99, 10.51], [-0.0, 9.13, 10.49], [-9.88, 3.79, 11.28], [-9.88, 6.95, 11.25], [0.0, 1.56, 12.01], [-9.88, 8.75, 12.75], [-0.04, 3.39, 13.55], [-0.01, 6.52, 13.5], [-9.87, 1.18, 14.21], [-9.91, 4.35, 14.26], [-9.94, 8.38, 15.04], [-9.78, 6.07, 15.83], [-0.34, 0.75, 16.69], [0.02, 3.84, 16.66], [0.25, 7.46, 17.41], [-10.02, 1.66, 17.19], [-9.53, 5.17, 18.18], [-5.2, 1.29, 29.1], [-7.47, 1.75, 29.17], [-7.47, 1.76, 26.86], [-5.2, 1.28, 26.91], [-5.2, 1.29, 24.59], [-7.47, 1.76, 24.59], [-7.47, 1.77, 22.29], [-5.19, 1.29, 22.27], [-5.15, 1.25, 20.07], [-7.46, 1.74, 20.0], [-6.98, 4.11, 29.1], [-9.25, 4.57, 29.17], [-9.25, 4.58, 26.86], [-6.98, 4.11, 26.91], [-6.98, 4.11, 24.59], [-9.25, 4.58, 24.59], [-9.27, 4.59, 22.3], [-6.97, 4.09, 22.27], [-6.97, 4.15, 20.06], [-9.26, 4.59, 20.0], [-4.21, 5.99, 29.1], [-6.48, 6.46, 29.17], [-6.48, 6.46, 26.86], [-4.21, 5.99, 26.91], [-4.21, 5.99, 24.59], [-6.48, 6.46, 24.59], [-6.48, 6.45, 22.33], [-4.21, 5.99, 22.32], [-4.18, 5.96, 20.13], [-6.51, 6.45, 20.13], [-5.99, 8.81, 29.1], [-8.26, 9.28, 29.17], [-8.26, 9.28, 26.86], [-5.99, 8.81, 26.91], [-5.99, 8.81, 24.59], [-8.26, 9.28, 24.59], [-8.26, 9.31, 22.3], [-5.99, 8.81, 22.26], [-5.99, 8.78, 20.07], [-8.26, 9.21, 19.95], [-9.74, 2.23, 29.1], [-0.16, 2.69, 29.17], [-0.16, 2.7, 26.86], [-9.75, 2.22, 26.91], [-9.74, 2.23, 24.59], [-0.16, 2.7, 24.59], [-0.15, 2.68, 22.31], [-9.75, 2.22, 22.23], [-9.79, 2.23, 19.98], [-0.15, 2.73, 19.96], [0.33, 5.05, 29.1], [-1.94, 5.52, 29.17], [-1.94, 5.52, 26.86], [0.33, 5.05, 26.91], [0.34, 5.05, 24.59], [-1.94, 5.52, 24.59], [-1.93, 5.51, 22.34], [0.35, 5.05, 22.29], [0.3, 5.04, 20.07], [-1.94, 5.5, 20.16], [-8.76, 6.93, 29.1], [0.83, 7.4, 29.17], [0.83, 7.4, 26.86], [-8.76, 6.93, 26.91], [-8.76, 6.93, 24.59], [0.83, 7.4, 24.59], [0.83, 7.41, 22.31], [-8.78, 6.93, 22.29], [-8.78, 6.99, 20.12], [0.77, 7.45, 19.97], [-0.65, 0.35, 29.1], [-2.93, 0.81, 29.17], [-2.93, 0.82, 26.86], [-0.65, 0.34, 26.91], [-0.65, 0.35, 24.59], [-2.92, 0.82, 24.59], [-2.91, 0.82, 22.3], [-0.64, 0.35, 22.24], [-0.62, 0.33, 20.01], [-2.92, 0.84, 20.02], [-2.43, 3.17, 29.1], [-4.7, 3.63, 29.17], [-4.7, 3.64, 26.86], [-2.43, 3.16, 26.91], [-2.43, 3.17, 24.59], [-4.7, 3.64, 24.59], [-4.7, 3.62, 22.31], [-2.43, 3.15, 22.26], [-2.4, 3.18, 20.07], [-4.66, 3.66, 19.94], [-1.44, 7.87, 29.1], [-3.72, 8.34, 29.17], [-3.72, 8.34, 26.86], [-1.44, 7.87, 26.91], [-1.44, 7.87, 24.59], [-3.72, 8.34, 24.59], [-3.72, 8.34, 22.32], [-1.45, 7.87, 22.3], [-1.47, 7.84, 20.11], [-3.73, 8.31, 19.95]], "largest_force_eV_per_A": 0.031}, "notes_on_the_results": {"warnings": ["The joined cell has rearranged, moving an atom of Si in YSi₂ by 1.9 Å, and another search could end elsewhere.", "The crystals have begun to react or mix, and the values include that. These atoms have lost at least half of their shortest bonds to their own crystal, and are bonded to the other: 1 Si of YSi₂ (from Si to C)."]}, "run_times": ["structure search with the learned potential PET-MAD and D3 (172 atoms): 289 s on 16 vCPUs (AMD EPYC).", "r²SCAN+rVV10 relaxation of a slab in our DFT code, 3 runs (72 to 172 atoms): 47 to 603 s each on 16 vCPUs (AMD EPYC, Intel Xeon).", "r²SCAN+rVV10 single point of a slab in our DFT code, 3 runs (72 to 172 atoms): 28 to 969 s each on 16 vCPUs (AMD EPYC, Intel Xeon)."]}